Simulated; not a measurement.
{"formula": "Ba4AgAuO6", "space_group": "Cmcm", "property": "refractive index and optical absorption", "method": {"name": "r²SCAN by independent particles, moved to HSE06's gap, without excitons, local fields, phonons or spin–orbit coupling", "program": "dft", "known_error": "In our tests on 54 crystals with direct gaps over 1.2 eV, it missed the refractive index measured below the gap by 3% on average, while Abbe numbers were about a quarter too high, and absorption near the edge was often only half the measured."}, "notes": ["If p, d or f levels of Au form a band edge, spin–orbit coupling mixes them, which can brighten a weak or forbidden transition, though not one that parity forbids, and can shrink the spread between polarisations.", "If this gap lies between the filled and the empty d levels of Ag and Au, excitations within that shell can absorb light far below it.", "The onsets share the error of HSE06's gap. In our one test on a compound with trivalent Cu, Ag or Au, the mixed-valent AgO, HSE06's gap was a few tenths of an eV narrower than the measured one, though it often overstates other metals' gaps between d levels.", "Coordinates of k are in the reciprocal axes of the conventional cell.", "The remaining notes are on the crystal's structure and ground state.", "r²SCAN puts Cu's and Ag's filled d levels too high, so such a compound's gap is typically 0.8 to 1.5 eV too narrow, and can close."], "values": {"refractive_index_at_long_wavelengths": 2.2, "electronic_permittivity": 4.85, "refractive_index_at_589_nm": 2.33, "refractive_index_at_589_nm_by_polarisation": {"along a": 2.33, "along b": 2.36, "along c": 2.28}, "birefringence_at_long_wavelengths": 0.082, "birefringence_at_589_nm": 0.084, "abbe_number": 11, "onset_of_direct_absorption_at_1_per_μm_eV": 3.17, "onset_above_band_gap_eV": 0.1, "onset_of_direct_absorption_at_10_per_μm_eV": 3.31, "direct_absorption_at_589_nm_per_μm": 0, "efficiency_of_an_ideal_solar_cell_0.5_μm_thick_by_direct_absorption_percent": 2.9}, "structure": {"cell": {"a": 13.258, "b": 5.807, "c": 11.431}, "sites": [["Ag", "4c", 0, 0.4052, 0.25], ["Ba", "8e", 0.3536, 0, 0], ["Ba", "8g", 0.1457, 0.9338, 0.25], ["Au", "4a", 0, 0, 0], ["O", "8e", 0.1538, 0, 0], ["O", "8f", 0, 0.27, 0.6089], ["O", "8g", 0.1598, 0.4022, 0.25]], "relaxed_in": "r²SCAN", "starting_structure": "a measured one from the Crystallography Open Database"}, "ground_state": {"method": "r²SCAN", "program": "dft", "energy_above_hull_meV_per_atom": 0, "magnetic_order": "none"}, "notes_on_the_results": {"notes": ["Every transition is moved up by 0.83 eV, which makes the least direct gap 3.16 eV, as in HSE06. The band gap in HSE06 is 3.06 eV, and without phonons nothing is absorbed between the two.", "The transition across r²SCAN's least direct gap, at a point near k = (0, 0.24, 0), is weak: its Kane energy 2|p|²/m is 0.79 eV, as a mean over polarisations (0.00 along a, 0.00 along b and 2.4 along c). The first transition at that point whose mean Kane energy is 1 eV or more lies 1.92 eV higher.", "Some polarisation reaches 1 per μm at 3.16 eV, and at 3.46 eV all of them do, a spread of 0.30 eV. By axis, it is first reached at 3.46 eV along a, 3.22 eV along b and 3.16 eV along c.", "Up to 10 eV, the mean ε₂, smoothed, has 5 peaks, of which the lowest in energy and the most prominent are 5.0 at 3.5 eV, 3.5 at 4.6 eV, 5.1 at 6.1 eV and 4.1 at 9.0 eV.", "Sunlight (AM1.5G) offers 1.5 mA/cm² above the band gap of 3.06 eV, of which a film 500 nm thick on a mirror, with no reflection at its front, absorbs 1.1 by direct transitions. With only the radiative loss of a perfect absorber with that gap, a film's efficiency would be 2.9%.", "In hindsight, the test on AgO probably shows no error of HSE06's."]}, "run_times": {"this_property": ["HSE06 single point with band energies (24 atoms, 24 k-points, bands at 5 k-points): 44 s on 16 vCPUs (AMD EPYC).", "r²SCAN single point with independent-particle optics, 2 runs (24 atoms, 48 k-points): 27 s (1 k-point for the optics, 78 empty bands) and 12 min (127 empty bands) on 4 vCPUs (AMD EPYC).", "Together these used 60 vCPU-minutes."]}}